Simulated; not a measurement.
{"formula": "LiNbO3", "space_group": "R3c", "property": "a dopant's or impurity's charge states, levels and formation energy", "of": {"defect": "Ca on Nb's site"}, "series": ["Guests on Nb's site in LiNbO3 (R3c)", "Ca on Nb's site in different crystals"], "results": {"r²SCAN": {"method": {"name": "r²SCAN supercell at one k-point, searched from several starting structures in PBEsol, corrected for its size, and set against HSE06's band edges, with the energies of the states that are stable or nearly so from a larger supercell of 190 atoms", "program": "VASP 6.6.1 for the supercells and the alignment of the band edges, and our DFT code for the host's permittivities, gap in HSE06 and competing phases, with our own scripts for the search, the relaxations and the size correction", "known_error": "As it's run here, against 16 measured levels of s and p elements on a site (12 in Si or Ge), this method was 0.09 eV off on average, or 7% of the gap (34% at worst), where guessing mid-gap is 31% off. That passed our mark. It gave no value for 2 more. The tests of the method as it's run here weren't blind: the calculation, and our rules for which values count, were refined after results on those cases had been seen, though nothing was fitted to them. Formation energies were checked only for 8 interstitial 3d metals in Si, and were 0.43 eV (16%) from measured ones on average, and mostly too low.", "formation_energies": "They are VASP's, all raised by 0.41 eV, which is our DFT code's difference from it on single points at a charge of −3, each with its own elements. That is because VASP's PAW files here are lighter. At a charge of +3 the shifted energy still lies about 0.15 eV above our DFT code's. The codes' difference can change with the guest's valence and bonds, so at another charge most of that shift may not apply."}, "values": {"host_band_gap_in_HSE06_eV": 5.03, "stable_charges": [1, -3], "further_charges_may_be_stable": true, "transition_levels": [{"charges": "+1/-3", "above_valence_band_eV": 1.58, "below_conduction_band_eV": 3.45}], "formation_energy_with_fermi_level_at_valence_band_top_eV": {"+1": 3.94, "0": 5.88, "-1": 7.45, "-3": 10.27}, "formation_energy_with_fermi_level_in_mid_gap_eV": 2.72, "growth_for_these_energies": {"favours_the_defect": "most", "chemical_potentials_from_elements_at_0_K_eV": {"Ca": -6.09, "Nb": -7.72}, "in_equilibrium_with": ["O₂ gas at 1000 K and 1 bar", "solid Li₃NbO₄ from the Materials Project", "solid CaNb₂O₆ from the Materials Project"]}}, "bader_charges": {"method": "Bader's partition of r²SCAN's density in our DFT code, on VASP's structures and spins, in units of e. They are usually much smaller than formal charges.", "by_the_cell's_charge": {"+3": {"guest": 1.62, "atom_that_it_replaces": 2.87, "nearest_neighbours": [{"element": "O", "count": 6, "mean_charge": -0.88, "in_the_perfect_crystal": -1.26}]}, "+1": {"guest": 1.6, "atom_that_it_replaces": 2.87, "nearest_neighbours": [{"element": "O", "count": 6, "mean_charge": -0.97, "in_the_perfect_crystal": -1.26}]}, "−3": {"guest": 1.57, "atom_that_it_replaces": 2.87, "nearest_neighbours": [{"element": "O", "count": 6, "mean_charge": -1.27, "in_the_perfect_crystal": -1.26}]}}}, "second_code": {"method": "Our DFT code repeated the stable states in r²SCAN as single points on VASP's structures and spins, with its own PAW files and its own energies of the elements. It then searched each for a lower electronic state, with the spin free and the atoms held. The structures, the band edges, any change in a larger supercell and any hydrogen-like estimate are taken from the first calculation, so those aren't checked.", "levels_above_valence_band": {"(+1/−3)": {"VASP_eV": 1.58, "dft_eV": 1.61, "difference_as_percent_of_the_gap": 0.5}}, "formation_energy_from_the_elements_in_mid_gap": {"dft_eV": 4.35, "difference_as_percent": 10.4}, "search_by_charge": {"+3": "It found no state more than 0.05 eV lower.", "+1": "It found no state more than 0.05 eV lower.", "−3": "It found no state more than 0.05 eV lower."}}}, "HSE06": {"method": {"name": "HSE06 supercell at one k-point, with the atoms relaxed from where r²SCAN left them after a search in PBEsol, and also from where the other hybrid did, and corrected for its size, with r²SCAN's changes of energy in a larger supercell of 190 atoms", "program": "Our DFT code, after the semilocal runs in VASP 6.6.1, with our own scripts for the search, the relaxations and the size correction", "known_error": "As it's run here, against 18 measured levels of s and p elements on a site (13 in Si or Ge), this method was 0.08 eV off on average, or 9% of the gap (36% at worst), and mostly too high, where guessing mid-gap is 32% off. That passed our mark. The tests of the method as it's run here weren't blind: the calculation, and our rules for which values count, were refined after results on those cases had been seen, though nothing was fitted to them."}, "values": {"host_band_gap_eV": 5.13, "stable_charges": null, "transition_levels": [{"charges": "+3/+1", "above_valence_band_eV": null, "below_conduction_band_eV": null}, {"charges": "+1/-3", "above_valence_band_eV": 1.73, "below_conduction_band_eV": 3.4}]}, "second_code": {"method": "For a random sample, VASP repeated this study in HSE06 with its own PAW files, from the same structures of r²SCAN's, which it relaxed. It shares the host's gap, the step from the supercell's k-point to the valence-band top, the permittivity and r²SCAN's changes in a larger supercell. It tried only the spins that r²SCAN had, and made no search for a lower state.", "levels_above_valence_band": {"(+1/−3)": {"dft_eV": 1.73, "VASP_eV": 1.71, "difference_as_percent_of_the_gap": -0.3}}, "formation_energy_from_the_elements_in_mid_gap": {"dft_eV": 4.43, "VASP_eV": 4.0, "difference_as_percent": -9.8}}}, "DD-RSH-CAM": {"method": {"name": "DD-RSH-CAM supercell at one k-point, with the atoms relaxed from where r²SCAN left them after a search in PBEsol, and also from where the other hybrid did, and corrected for its size, with r²SCAN's changes of energy in a larger supercell of 190 atoms", "program": "Our DFT code, after the semilocal runs in VASP 6.6.1, with our own scripts for the search, the relaxations and the size correction", "known_error": "As it's run here, against 16 measured levels of s and p elements on a site (13 in Si or Ge), this method was 0.10 eV off on average, or 10% of the gap (42% at worst), and mostly too high, where guessing mid-gap is 31% off. That passed our mark. It gave no value for 2 more. The tests of the method as it's run here weren't blind: the calculation, and our rules for which values count, were refined after results on those cases had been seen, though nothing was fitted to them."}, "values": {"host_band_gap_eV": 6.19, "stable_charges": null, "transition_levels": [{"charges": "+3/+1", "above_valence_band_eV": null, "below_conduction_band_eV": null}, {"charges": "+1/-3", "above_valence_band_eV": 2.5, "below_conduction_band_eV": 3.69}]}, "second_code": {"method": "For a random sample, VASP repeated this study in DD-RSH-CAM with its own PAW files, from the same structures of r²SCAN's, which it relaxed. It shares the host's gap, the step from the supercell's k-point to the valence-band top, the permittivity and r²SCAN's changes in a larger supercell. It tried only the spins that r²SCAN had, and made no search for a lower state.", "levels_above_valence_band": {"(+1/−3)": {"dft_eV": 2.5, "VASP_eV": 2.47, "difference_as_percent_of_the_gap": -0.5}}}}}, "formation_energy_from_the_elements_in_mid_gap": {"about": "The guest comes from its element at 0 K, and any atom that it replaces returns to its own, so no compound limits their chemical potentials. The Fermi level is in the middle of HSE06's gap, and each method has its own lowest charge there. The elements have r²SCAN's structures and magnetic orders in each method, but for weak moments and moves worth under 0.05 eV, and any change that r²SCAN found in a larger supercell is added in each. Unless it's noted otherwise, the r²SCAN and rev-vdW-DF2 values are VASP's, shifted by our DFT code's difference from it on single points in r²SCAN. The HSE06 value comes from the same code and supercells as its levels, with no dispersion forces. The rev-vdW-DF2 value comes from single points in VASP on r²SCAN's structures and spins, at each charge within 0.5 eV of the lowest in r²SCAN. HSE06's and rev-vdW-DF2's formation energies haven't been checked against measurements. HSE06's value rests on elemental Nb, and a hybrid is poorly suited to a metal with partly filled d bands. The shift of VASP's values is 0.41 eV upwards.", "r²SCAN": {"program": "VASP, shifted towards our DFT code", "charge": -3, "energy_eV": 4.35}, "HSE06": {"program": "our DFT code", "charge": -3, "energy_eV": 4.43, "by_charge_with_fermi_level_at_valence_band_top_eV": {"+1": 5.21, "−3": 12.13}}, "rev-vdW-DF2": {"program": "VASP, shifted towards our DFT code", "charge": -3, "energy_eV": 3.91}, "agreement": {"on_the_sign": "they agree", "spread_eV": 0.52, "spread_as_percent_of_the_mean_size": 12}}, "explaining_quantities": {"about": "These are for the first supercell, and the charges that came out stable, except those whose energy is only an estimate. Each functional relaxes from the last one's structure, and stops once it's predicted to gain under 8 meV more (16 in r²SCAN, after its first step), so distances may be a few hundredths of an Å off its own minimum, or still the last one's. One k-point can split bonds that should be equal, by as much as 6% for a soft centre in a narrow gap, and so a splitting of that size doesn't show a real distortion. A guest's move off its site may be false too. Orbitals are Kohn–Sham ones at the supercell's one k-point, which misses the band edges, and count from that functional's own valence-band top with no correction for the cell's charge, so they aren't transition levels. The nearest atoms needn't all be bonded.", "host_band_edges_on_r²SCAN's_structure_with_the_mean_potentials_aligned": {"r²SCAN": {"valence_band_top_eV": 0.0, "conduction_band_bottom_eV": 3.94}, "HSE06": {"valence_band_top_eV": -0.71, "conduction_band_bottom_eV": 4.32}}, "host_static_permittivity_in_r²SCAN_principal_values": [24.3, 39.6, 39.6], "r²SCAN": {"moments_and_shares": "within VASP's atomic spheres", "nearest_atoms_of_the_replaced_atom_Å": {"O": [1.9, 1.9, 1.9, 2.13, 2.13, 2.14]}, "by_charge": {"+3": {"is_settled": false, "nearest_atoms_Å": {"O": [2.18, 2.28, 2.29, 2.37, 2.43]}, "guest_off_its_site_Å": 0.25, "largest_move_of_a_host_atom_Å": 1.9, "the_cell's_moment_μB": 0, "highest_filled_orbital": {"eV": 0.13, "percent_on_the_guest": 0}, "lowest_empty_orbital": {"eV": 3.55, "percent_on_the_guest": 1}}, "+1": {"nearest_atoms_Å": {"O": [2.21, 2.23, 2.23, 2.26, 2.44]}, "guest_off_its_site_Å": 0.15, "largest_move_of_a_host_atom_Å": 1.98, "the_cell's_moment_μB": 0, "highest_filled_orbital": {"eV": 0.15, "percent_on_the_guest": 0}, "lowest_empty_orbital": {"eV": 3.62, "percent_on_the_guest": 0}}, "-3": {"nearest_atoms_Å": {"O": [2.19, 2.19, 2.19, 2.3, 2.3, 2.3]}, "guest_off_its_site_Å": 0.02, "largest_move_of_a_host_atom_Å": 0.3, "the_cell's_moment_μB": 0, "highest_filled_orbital": {"eV": 0.23, "percent_on_the_guest": 1}, "lowest_empty_orbital": {"eV": 3.81, "percent_on_the_guest": 0}}}}, "HSE06": {"moments_and_shares": "Hirshfeld's and Voronoi's, in our DFT code", "nearest_atoms_of_the_replaced_atom_Å": {"O": [1.86, 1.87, 1.87, 2.13, 2.13, 2.14]}, "by_charge": {"+3": {"is_settled": false, "nearest_atoms_Å": {"O": [2.17, 2.18, 2.28, 2.28, 2.42, 2.47]}, "guest_off_its_site_Å": 0.26, "largest_move_of_a_host_atom_Å": 1.87, "the_cell's_moment_μB": 0, "highest_filled_orbital": {"eV": 0.22, "percent_on_the_guest": 0}, "lowest_empty_orbital": {"eV": 5.0, "percent_on_the_guest": 0}}, "+1": {"is_settled": false, "nearest_atoms_Å": {"O": [2.21, 2.21, 2.23, 2.26, 2.5]}, "guest_off_its_site_Å": 0.17, "largest_move_of_a_host_atom_Å": 1.96, "the_cell's_moment_μB": 0, "highest_filled_orbital": {"eV": 0.18, "percent_on_the_guest": 1}, "lowest_empty_orbital": {"eV": 4.96, "percent_on_the_guest": 0}}, "-3": {"is_settled": false, "nearest_atoms_Å": {"O": [2.19, 2.19, 2.19, 2.29, 2.29, 2.3]}, "guest_off_its_site_Å": 0.04, "largest_move_of_a_host_atom_Å": 0.32, "the_cell's_moment_μB": 0, "highest_filled_orbital": {"eV": 0.17, "percent_on_the_guest": 1}, "lowest_empty_orbital": {"eV": 5.12, "percent_on_the_guest": 0}}}}, "DD-RSH-CAM": {"moments_and_shares": "Hirshfeld's and Voronoi's, in our DFT code", "nearest_atoms_of_the_replaced_atom_Å": {"O": [1.85, 1.86, 1.86, 2.13, 2.13, 2.13]}, "by_charge": {"+3": {"is_settled": false, "nearest_atoms_Å": {"O": [2.18, 2.18, 2.27, 2.28, 2.44, 2.49]}, "guest_off_its_site_Å": 0.25, "largest_move_of_a_host_atom_Å": 1.88, "the_cell's_moment_μB": 0, "highest_filled_orbital": {"eV": 0.19, "percent_on_the_guest": 0}, "lowest_empty_orbital": {"eV": 6.09, "percent_on_the_guest": 0}}, "+1": {"is_settled": false, "nearest_atoms_Å": {"O": [2.21, 2.21, 2.24, 2.26, 2.52]}, "guest_off_its_site_Å": 0.17, "largest_move_of_a_host_atom_Å": 1.97, "the_cell's_moment_μB": 0, "highest_filled_orbital": {"eV": 0.17, "percent_on_the_guest": 0}, "lowest_empty_orbital": {"eV": 6.05, "percent_on_the_guest": 0}}, "-3": {"is_settled": false, "nearest_atoms_Å": {"O": [2.29, 2.29, 2.29]}, "guest_off_its_site_Å": 0.05, "largest_move_of_a_host_atom_Å": 0.33, "the_cell's_moment_μB": 0, "highest_filled_orbital": {"eV": 0.14, "percent_on_the_guest": 1}, "lowest_empty_orbital": {"eV": 6.19, "percent_on_the_guest": 0}}}}}, "structure": {"host": {"relaxed_in": "r²SCAN", "relaxed_by": "our DFT code", "cell": {"a": 5.138, "c": 13.884}, "sites": [["Li", "6a", 0, 0, 0], ["Nb", "6a", 0, 0, 0.2181], ["O", "18b", 0.0448, 0.3435, 0.2812]], "starting_structure": "a measured one from the Crystallography Open Database"}, "defect_in_r²SCAN": {"supercell_vectors_Å": [[-5.138, -8.899, 0.0], [-10.275, 0.0, 0.0], [-5.138, -2.966, -9.256]], "the_16_nearest_atoms_from_the_guest_by_charge_Å": {"+3, not settled": [["O", -1.58, 0.14, -1.49], ["O", 1.01, -1.4, -1.37], ["O", 1.8, 0.31, 1.37], ["O", 1.04, 1.52, -1.37], ["O", -1.29, -1.78, 0.89], ["O", 0.67, 0.82, 2.19], ["Li", 0.13, 0.18, -2.9], ["Li", -2.45, -1.45, -0.88], ["Li", 2.84, -1.41, -0.65], ["Li", 0.21, 3.2, -0.91], ["Li", 0.15, -2.92, 1.82], ["O", -3.34, -0.02, 1.08], ["O", 2.02, -2.72, 0.97], ["Li", -2.62, 1.63, 1.88], ["Nb", 0.26, -2.83, -2.24], ["Nb", -2.42, 1.61, -2.2]], "+1": [["O", -1.71, -0.02, -1.39], ["O", -1.12, -1.57, 1.07], ["O", 0.97, 1.34, -1.5], ["O", 0.92, -1.56, -1.31], ["O", 1.71, 0.13, 1.47], ["O", 0.6, 0.61, 2.29], ["Li", 0.15, 0.05, -2.91], ["Li", -2.53, -1.53, -0.5], ["Li", 0.16, 2.99, -0.97], ["Li", 2.75, -1.58, -0.67], ["O", 1.46, 2.99, 0.9], ["Li", 0.04, -2.97, 1.76], ["O", -1.76, 2.87, -1.13], ["Nb", -2.52, 1.44, -2.16], ["Li", -2.75, 1.39, 1.9], ["O", 1.93, -2.91, 1.01]], "-3": [["O", -1.16, -1.6, 0.93], ["O", 1.97, -0.2, 0.94], ["O", -0.81, 1.81, 0.94], ["O", 0.91, 1.44, -1.54], ["O", 0.78, -1.51, -1.54], ["O", -1.7, 0.08, -1.54], ["Li", 0.0, 0.0, -2.89], ["Li", -0.04, 2.91, -0.66], ["Li", 2.54, -1.43, -0.66], ["Li", -2.5, -1.5, -0.67], ["Li", -0.03, -2.98, 1.63], ["Li", 2.59, 1.48, 1.63], ["Li", -2.57, 1.51, 1.63], ["O", 1.85, -2.92, 0.89], ["O", 1.6, 3.06, 0.9], ["O", -3.46, -0.14, 0.9]]}}}, "notes": {"on all the methods": ["Charges from +3 to −3 were calculated, in a supercell of 80 atoms whose images lie 10.3 Å apart. There, at one mean-value k-point, away from Γ, VASP relaxed 114 defect structures with PBEsol, and then, with r²SCAN, the best at each charge that the defect held. A relaxation stops, often at its first step in the second functional, once it is predicted to gain under 4 meV more in the first or 8 meV in the second (16 after its first step), and that gain is counted. One that runs out of steps may have up to 50 meV left. The size correction (after Kumagai and Oba) uses a static permittivity of 24 to 40 by axis. Of the structures in PBEsol, 60 began from random distortions, at charges of +3, +2, +1, 0, −1, −2 and −3, and nine of these came to no usable end. Where PBEsol left other forms near the best there, the lowest few were relaxed in r²SCAN too. That stage, with its finds carried to nearby charges, lowered the first supercell's own state by 0.12 eV at 0. Since the first supercell's size can decide between close structures, one more of them, at a charge of +3, was relaxed in r²SCAN in a larger one too. No clearly lower state came of that.", "This Ca has no valence electron left to give once the defect's charge is −3, so at +1 and +3 the further holes are on the host's atoms.", "Only the nearest neighbours are listed, so longer bonds may be left out.", "Every value leaves out spin–orbit coupling, which in r²SCAN narrows the host's gap by 0.04 eV (1%).", "The host was relaxed with its symmetry kept. On a coarser k-mesh that both codes took, VASP's gap with the supercell's PAW files differs from our DFT code's in HSE06 by −0.108 eV (−2.2%), and in DD-RSH-CAM by −0.125 eV (−2.1%). The conduction-band bottom is set by our DFT code's gap, so depths below it from VASP's cells would change by as much against VASP's own.", "DD-RSH-CAM's share of exact exchange comes from the electronic permittivity in r²SCAN, and wasn't made self-consistent. Fitted to the screening in the random-phase approximation on r²SCAN's bands, its inverse range is 1.40 Å⁻¹.", "The search can still miss a lower structure. In 91 settled defects of a random sample, twelve further random starting structures at each charge that they held lowered the least energy at some Fermi level by over 0.1 eV in 11, in r²SCAN's first supercell. The median of those falls was 0.4 eV (17% of the gap), and the largest 1.9 eV. Counting unstable charges too, 27 of 424 states fell by over 0.1 eV. This record's values include no such further random structures.", "At a charge of 0, the stage with random starts replaced the search's earlier state, for a gain of under 0.5 eV. That earlier state didn't go on to any larger supercell or hybrid, where it could be the lower. ", "To scale any error here, 0.1 eV is 2% of this crystal's gap in HSE06. The tests and other runs of ours that the methods' notes cite mostly used earlier builds of the programs."], "on r²SCAN": ["Unless it is said below, a deep level stays put while those edges move, so its depth changes by that edge's shift.", "With r²SCAN, VASP also relaxed the states that are stable or nearly so in a larger supercell, of 190 atoms whose images lie 13.7 Å apart, and corrected them likewise. That changed their energies by +0.02 eV at +3, −0.05 eV at +2, +0.09 eV at +1, +0.10 eV at 0, −0.02 eV at −1, +0.01 eV at −2, −0.03 eV at −2 with the hole trapped and 0.00 eV at −3. The results include those changes, while the structures and the relaxation that follows a capture are the first cell's. Any other charge takes the change of the nearest one that was repeated without a trapped carrier. Counting from the valence-band top, the first cell alone gave (+3/+1) at 1.30 eV; (+1/−3) at 1.60 eV. Not all of that is settled.", "The level (+1/−3) takes more than one electron at once (negative U), and there the charge 0 lies 0.35 eV higher, −1 lies 0.34 eV higher and −2 lies 0.04 eV higher with its hole self-trapped (and its self-interaction taken out).", "At a charge of −3, it has 6 O at 2.19 to 2.30 Å, where Nb had 6 O at 1.88 to 2.14 Å. At a charge of +1, it has 6 O at 2.20 to 2.44 Å, where Nb had 6 O at 1.88 to 2.14 Å, and one O atom has moved 2.0 Å off its site, and two O have formed a bond of 1.46 Å. At a charge of +3, it has 6 O at 2.18 to 2.43 Å, where Nb had 6 O at 1.88 to 2.14 Å, and one O atom has moved 1.9 Å off its site, and two O have formed a bond of 1.46 Å.", "At a charge of +1 the defect can capture an electron from the conduction-band bottom, which frees 3.09 eV. Its luminescence isn't settled, since with the atoms held the charge of 0 didn't stay on the defect, so these numbers are only for information. The atoms then rearrange, by 13.5 amu^½ Å in mass-weighted distance, and give 2.66 eV to phonons, so the emission peaks at 0.44 eV. Of that relaxation, 0.24 eV is the correction for the cell's size, mostly for the ions' polarisation beyond it. The motion and its forces are only those within the cell. An atom moves by 1.5 Å or more, even to the nearest copy of the final structure. By the forces that set off that motion, the phonons' mean energy is 15 meV, and so the Huang–Rhys factor is 172. That makes the band 0.48 eV wide at half its height in the cold, and 0.89 eV at 300 K. The two states' parabolas cross 0.02 eV up, which is the classical barrier to capture without light. Any error in HSE06's gap passes into these energies. This capture is at the level (+1/0), 1.94 eV above the valence-band top and 3.09 eV below the conduction-band bottom. That isn't among the levels above, since the state at a charge of 0 misses being stable by 0.35 eV where it comes nearest. In that state, with one unpaired electron and 89% of the atoms' spin on two O, it has 6 O at 2.11 to 2.34 Å, where Nb had 6 O at 1.88 to 2.14 Å, and lies 0.3 Å off the site, and one O atom has moved 1.1 Å off its site, and two O have formed a bond of 1.35 Å.", "At a charge of +3, but for the move of the valence-band top to HSE06's, holes are bound hardly more deeply than a lone one is in the perfect crystal, if at all. So that charge isn't counted. But it may be real, since it has a new bond between the host's own O atoms, which in r²SCAN came out 0.73 eV lower than the lowest that we found in the perfect crystal. Whether a charge more positive than +1 is stable isn't known, since that turns on an energy that this method can't give.", "These numbers aren't settled, and are only for information. With the Fermi level at the valence-band top, the formation energy came out at 1.28 eV at a charge of +3 and 2.91 eV at +2. Counted from the valence-band top, the runs put the level (+3/+1) at 1.33 eV.", "With the Fermi level at the valence-band top, the formation energy is 8.72 eV at a charge of −2. By these runs that charge is never stable.", "O₂ is taken as no richer than at 1000 K and 1 bar, and all else is at 0 K. With the Fermi level less than 1.61 eV below the conduction-band bottom its energy is below zero, so it would form until it had pushed the Fermi level back.", "In such a compound of Nb, HSE06's gap may be too wide as well as too narrow, and the levels' depths err with it. The edges' error also passes into the formation energies of charged states, and of those with a shallow or localised carrier.", "The chemical potentials rest on energies at 0 K in r²SCAN, by our DFT code, of the elements, the host and any competing phases, each relaxed within its symmetry and searched for lower magnetic states in small cells. Those phases were picked from lists of known and predicted crystals by earlier calculations and learned potentials' estimates, so one may have been missed. Unmeasured cells that seem to be only the host with a little of the guest weren't counted.", "Between the charges +3 and +1 this Ca's Bader charge changes by only 0.02 e, so the carriers that make that difference probably lie mostly on the host's atoms.", "Between the charges +1 and −3 this Ca's Bader charge changes by only 0.03 e, so the carriers that make that difference probably lie mostly on the host's atoms."], "on HSE06": ["Our DFT code then relaxed the perfect cell and eleven of the defect's structures in HSE06, on the same lattice. The perfect cell's atoms moved by up to 0.06 Å, which gained 0.96 eV, and the defect's structures were given the same moves beforehand. The valence-band top and the gap of 5.13 eV are HSE06's by our DFT code for the crystal's own cell, whose atoms were relaxed likewise, but on a k-mesh and with its symmetry kept. That widened the gap by 0.10 eV.", "The study in r²SCAN has these doubts. At a charge of +3, but for the move of the valence-band top to HSE06's, holes are bound hardly more deeply than a lone one is in the perfect crystal, if at all. So that charge isn't counted. But it may be real, since it has a new bond between the host's own O atoms, which in r²SCAN came out 0.73 eV lower than the lowest that we found in the perfect crystal. Whether a charge more positive than +1 is stable isn't known, since that turns on an energy that this method can't give. The hybrid started only from its structures and what those became in the other hybrid, so a level beside a charge of +3 isn't settled here either.", "At each structure's end our DFT code searched for a lower electronic state, with the net spin free. The atoms were held in that search, so it can miss a state that is lower only once they have moved. For the states that count it found none more than 0.03 eV lower.", "At a charge of −1 the defect was also relaxed from the structure and spin that it has in DD-RSH-CAM, which gave no clearly lower state that it holds tightly. At a charge of −2 the defect was also relaxed from the structure and spin that it has in DD-RSH-CAM, which gave no clearly lower state that it holds tightly.", "With r²SCAN, VASP also relaxed the states that are stable or nearly so in a larger supercell, of 190 atoms whose images lie 13.7 Å apart, and corrected them likewise. That changed their energies by +0.02 eV at +3, −0.05 eV at +2, +0.09 eV at +1, +0.10 eV at 0, −0.02 eV at −1, −0.03 eV at −2 and 0.00 eV at −3. HSE06 wasn't run in that cell, and its energies at those charges are given the same changes. Any other charge takes the change of the nearest one that was repeated without a trapped carrier. Where its own hole is spread and not trapped, that state takes the change of the one without it.", "As the Fermi level rises through the gap, the defect's charge seems to go from +3 to +1, then −3. (+3/+1) isn't settled, and came out 1.49 eV above the valence-band top and 3.64 eV below the conduction-band bottom. It takes more than one electron at once (negative U), and there the charge +2 lies 0.31 eV higher. (+1/−3) lies 1.73 eV above the valence-band top and 3.40 eV below the conduction-band bottom. It takes more than one electron at once (negative U), and there the charge 0 lies 0.38 eV higher, −1 lies 0.67 eV higher and −2 lies 0.29 eV higher.", "Counting from the valence-band top, the study from r²SCAN's energies, in HSE06's gap of 5.03 eV on r²SCAN's structure, has (+3/+1) at 1.33 eV; (+1/−3) at 1.58 eV. Not all of that study's levels are settled.", "At a charge of −3, it has 6 O at 2.19 to 2.30 Å, where Nb had 6 O at 1.84 to 2.14 Å. At a charge of +1, it has 6 O at 2.20 to 2.50 Å, where Nb had 6 O at 1.84 to 2.14 Å, and one O atom has moved 2.0 Å off its site, and two O have formed a bond of 1.40 Å. At a charge of +3, it has 6 O at 2.17 to 2.47 Å, where Nb had 6 O at 1.84 to 2.14 Å, and lies 0.3 Å off the site, and one O atom has moved 1.9 Å off its site, and two O have formed a bond of 1.41 Å.", "The defect's own relaxation in HSE06 gained 0.23 eV at +3, 0.24 eV at +2, 0.17 eV at +1, 0.12 eV at 0, 0.11 eV at −1, 0.10 eV at −2 and 0.06 eV at −3.", "The following capture's numbers are only for information, and aren't settled, since one of its two states isn't counted as stable. At a charge of +1 the defect can capture an electron from the conduction-band bottom, which frees 3.02 eV. Its luminescence isn't settled, since with the atoms held the charge of 0 didn't stay on the defect, so these numbers are only for information. The atoms then rearrange, by 13.6 amu^½ Å in mass-weighted distance, and give 2.92 eV to phonons, so the emission peaks at 0.10 eV. Of that relaxation, 0.23 eV is the correction for the cell's size, mostly for the ions' polarisation beyond it. The motion and its forces are only those within the cell. An atom moves by 1.5 Å or more, even to the nearest copy of the final structure. By the forces that set off that motion, the phonons' mean energy is 16 meV, and so the Huang–Rhys factor is 185. That makes the band 0.51 eV wide at half its height in the cold, and 0.93 eV at 300 K. The two states' parabolas cross 0.00 eV up, which is the classical barrier to capture without light. Any error in HSE06's gap passes into these energies. This capture is at the level (+1/0), 2.11 eV above the valence-band top and 3.02 eV below the conduction-band bottom. That isn't among the levels above, since the state at a charge of 0 misses being stable by 0.38 eV where it comes nearest. In that state, with one unpaired electron and 92% of the atoms' spin on two O, it has 6 O at 2.09 to 2.35 Å, where Nb had 6 O at 1.84 to 2.14 Å, and lies 0.3 Å off the site, and one O atom has moved 1.2 Å off its site, and two O have formed a bond of 1.31 Å.", "In such a compound of Nb, HSE06's gap may be too wide as well as too narrow, and the levels' depths err with it.", "At a charge of +3, some of the holes are in a bond between the host's own O atoms. In HSE06 the lowest such bond that we found in the perfect crystal, calculated likewise, has its own level (+2/0) 1.07 eV above the valence-band top. The perfect crystal wasn't tried with several such bonds, which may attract each other, so a level at which a second one forms may still be the host's."], "on DD-RSH-CAM": ["Our DFT code then relaxed the perfect cell and ten of the defect's structures in DD-RSH-CAM, on the same lattice. The perfect cell's atoms moved by up to 0.08 Å, which gained 1.75 eV, and the defect's structures were given the same moves beforehand. The valence-band top and the gap of 6.19 eV are DD-RSH-CAM's by our DFT code for the crystal's own cell, whose atoms were relaxed likewise, but on a k-mesh and with its symmetry kept. That widened the gap by 0.16 eV. DD-RSH-CAM's share of exact exchange falls from 100% at short range to 20% at long range, which is the inverse of the crystal's electronic permittivity, and is half way between at 0.3 Å. Where a band edge is made of d levels whose shell isn't full, DD-RSH-CAM's gap can be far too wide: by 1 to 3 eV in the monoxides from MnO to NiO (Liu et al., 2020, J. Phys.: Condens. Matter 32, 015502). In our tests it is 0.7 eV too wide in TiO₂, whose shell is empty, and in LiCoO₂, whose cobalt has no moment, it is 6.5 eV where HSE06 gives 4.2.", "The study in r²SCAN has these doubts. At a charge of +3, but for the move of the valence-band top to HSE06's, holes are bound hardly more deeply than a lone one is in the perfect crystal, if at all. So that charge isn't counted. But it may be real, since it has a new bond between the host's own O atoms, which in r²SCAN came out 0.73 eV lower than the lowest that we found in the perfect crystal. Whether a charge more positive than +1 is stable isn't known, since that turns on an energy that this method can't give. The hybrid started only from its structures and what those became in the other hybrid, so a level beside a charge of +3 isn't settled here either.", "At each structure's end our DFT code searched for a lower electronic state, with the net spin free. The atoms were held in that search, so it can miss a state that is lower only once they have moved. For the states that count it found none more than 0.03 eV lower.", "At a charge of −2 the defect was also relaxed from the structure and spin that it has in HSE06, which gave no clearly lower state that it holds tightly.", "With r²SCAN, VASP also relaxed the states that are stable or nearly so in a larger supercell, of 190 atoms whose images lie 13.7 Å apart, and corrected them likewise. That changed their energies by +0.02 eV at +3, −0.05 eV at +2, +0.09 eV at +1, +0.10 eV at 0, −0.02 eV at −1, −0.03 eV at −2 and 0.00 eV at −3. DD-RSH-CAM wasn't run in that cell, and its energies at those charges are given the same changes. Any other charge takes the change of the nearest one that was repeated without a trapped carrier. Where its own hole is spread and not trapped, that state takes the change of the one without it.", "It takes more than one electron at once (negative U), and there the charge +2 lies 0.19 eV higher. (+1/−3) lies 2.50 eV above the valence-band top and 3.69 eV below the conduction-band bottom. It takes more than one electron at once (negative U), and there the charge 0 lies 0.33 eV higher, −1 lies 0.24 eV higher and −2 lies 0.06 eV higher.", "Counting from the valence-band top, the study from r²SCAN's energies, in HSE06's gap of 5.0 eV, has (+3/+1) at 1.33 eV; (+1/−3) at 1.58 eV. That puts (+3/+1) 3.70 eV and (+1/−3) 3.45 eV below HSE06's conduction-band bottom. Not all of that study's levels are settled.", "At a charge of −3, it has 6 O at 2.20 to 2.29 Å, where Nb had 6 O at 1.83 to 2.13 Å. At a charge of +1, it has 6 O at 2.20 to 2.52 Å, where Nb had 6 O at 1.83 to 2.13 Å, and one O atom has moved 2.0 Å off its site, and two O have formed a bond of 1.39 Å. At a charge of +3, it has 6 O at 2.18 to 2.49 Å, where Nb had 6 O at 1.83 to 2.13 Å, and one O atom has moved 1.9 Å off its site, and two O have formed a bond of 1.39 Å.", "The defect's own relaxation in DD-RSH-CAM gained 0.46 eV at +3, 0.46 eV at +2, 0.37 eV at +1, 0.25 eV at 0, 0.41 eV at −1, 0.20 eV at −2 and 0.11 eV at −3.", "The following capture's numbers are only for information, and aren't settled, since one of its two states isn't counted as stable. At a charge of +1 the defect can capture an electron from the conduction-band bottom, which frees 3.37 eV. Its luminescence isn't settled, since a carrier has a wide orbital, which in so small a cell gains too much by exchange with itself, so these numbers are only for information. The atoms then rearrange, by 13.8 amu^½ Å in mass-weighted distance, and give 3.01 eV to phonons, so the emission peaks at 0.36 eV. Of that relaxation, 0.24 eV is the correction for the cell's size, mostly for the ions' polarisation beyond it. The motion and its forces are only those within the cell. An atom moves by 1.5 Å or more, even to the nearest copy of the final structure. By the forces that set off that motion, the phonons' mean energy is 21 meV, and so the Huang–Rhys factor is 144. That makes the band 0.59 eV wide at half its height in the cold, and 0.95 eV at 300 K. The two states' parabolas cross 0.01 eV up, which is the classical barrier to capture without light. Any error in DD-RSH-CAM's gap passes into these energies. This capture is at the level (+1/0), 2.83 eV above the valence-band top and 3.37 eV below the conduction-band bottom. That isn't among the levels above, since the state at a charge of 0 misses being stable by 0.33 eV where it comes nearest. In that state, with one unpaired electron and 95% of the atoms' spin on two O, it has 6 O at 2.10 to 2.34 Å, where Nb had 6 O at 1.83 to 2.13 Å, and lies 0.3 Å off the site, and one O atom has moved 1.2 Å off its site, and two O have formed a bond of 1.28 Å.", "At a charge of +3, some of the holes are in a bond between the host's own O atoms. In DD-RSH-CAM the lowest such bond that we found in the perfect crystal, calculated likewise, has its own level (+2/0) 1.80 eV above the valence-band top. The perfect crystal wasn't tried with several such bonds, which may attract each other, so a level at which a second one forms may still be the host's."]}, "run_times": ["HSE06 single point, with a search for lower states, in our DFT code, 2 runs (80 atoms): 359 to 1,246 s each on 8 vCPUs (AMD EPYC, Intel Xeon).", "HSE06 relaxation, with a search for lower states, in our DFT code, 12 runs (80 atoms): 281 to 2,406 s each on 8 vCPUs (AMD EPYC, Intel Xeon).", "HSE06 band edges of the host in our DFT code (10 atoms): 14 s on 16 vCPUs (AMD EPYC).", "HSE06 relaxation of the host's own cell in our DFT code (10 atoms): 31 s on 8 vCPUs (AMD EPYC).", "HSE06 band edges of the host in our DFT code (10 atoms): 104 s on 8 vCPUs (Intel Xeon).", "DD-RSH-CAM single point, with a search for lower states, in our DFT code, 2 runs (80 atoms): 384 to 735 s each on 8 vCPUs (AMD EPYC).", "DD-RSH-CAM relaxation, with a search for lower states, in our DFT code, 11 runs (80 atoms): 386 to 4,908 s each on 8 vCPUs (AMD EPYC, Intel Xeon).", "DD-RSH-CAM band edges of the host in our DFT code (10 atoms): 30 s on 16 vCPUs (AMD EPYC).", "DD-RSH-CAM relaxation of the host's own cell in our DFT code (10 atoms): 57 s on 8 vCPUs (AMD EPYC).", "DD-RSH-CAM band edges of the host in our DFT code (10 atoms): 84 s on 8 vCPUs (Intel Xeon).", "HSE06 single point of a reference in our DFT code, 2 runs (1 atoms): 13 to 20 s each on 8 vCPUs (AMD EPYC).", "r²SCAN single point, with a search for lower states, in our DFT code, 4 runs (80 atoms): 29 to 61 s each on 8 vCPUs (AMD EPYC).", "r²SCAN single point of a reference in our DFT code, 2 runs (1 atoms): 3 to 5 s each on 8 vCPUs (AMD EPYC).", "G₀W₀ of the host in our DFT code (10 atoms): 11 s on 16 vCPUs (AMD EPYC).", "G₀W₀ of a doped supercell in our DFT code, 2 runs (80 atoms): 53 to 54 s each on 16 vCPUs (AMD EPYC)."]}